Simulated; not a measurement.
{"formula": "WMo3", "space_group": "R-3m", "property": "surface energy and work function", "of": {"face": "(0 2 -2 1)", "termination": "WMo3, with WMo3 at 2.23 Å beneath it as cut"}, "method": {"name": "r²SCAN on a slab", "program": "dft", "known_error": "In our r²SCAN tests, work functions were 0.2 eV too low on average and up to 0.7 (37 faces of 16 crystals), and five elements' mean surface energies within 21% of measurement; compounds' are untested."}, "notes": ["The surface stress is rough: in our test on one face of a metal, it went from 0.8 to 1.9 N/m with the mesh and the thickness.", "The cut breaks 32.0 Mo–Mo (2.73 to 3.16 Å), 21.3 W–Mo (2.73 to 3.16 Å) and 3.6 W–W (2.73 Å) bonds per nm², for the two new faces together.", "The slab is bare and stoichiometric. A learned potential (PET-OMat) chose its cut and starting positions, from which r²SCAN relaxed it. A reconstruction may have been missed, and no other thickness was tried.", "The values leave out spin–orbit coupling."], "structure": {"cell": {"a": 8.925, "c": 2.734}, "sites": [["W", "3a", 0, 0, 0], ["Mo", "9e", 0.5, 0, 0]], "relaxed_in": "r²SCAN", "starting_structure": "a calculated one from the Alexandria database", "slab": {"atoms": 28, "thickness_A": 15.6, "surface_cell": {"a": 5.47, "b": 5.47, "gamma": 109.5}}}, "values": {"surface_energy_J_per_m2": 3.15, "work_function_eV": 4.63, "tensile_surface_stress_averaged_over_directions_N_per_m": 3.2, "outer_atoms_move_out_from_slab_middle_A": {"Mo": -0.09, "W": -0.1}}, "ground_state": {"method": "r²SCAN", "program": "dft", "energy_above_hull_meV_per_atom": 4, "magnetic_order": "none"}, "run_times": {"this_property": ["The learned potential PET-OMat, first guess at the structure, which DFT may not use (4 atoms): 6 s on 4 vCPUs (AMD EPYC).", "The learned potential PET-OMat, screening and relaxations of candidate slabs, 3 runs (at most 112 atoms): from 21 s (1 face) to 82 s (12 faces) on 16 vCPUs (AMD EPYC), summing to 2.1 min.", "r²SCAN relaxation in a fixed cell, 3 runs (cell with vacuum): from 22 s (12 atoms, 98 k-points, 4 steps) to 44 s (24 atoms, 49 k-points, 5 steps) on 16 vCPUs (AMD EPYC), summing to 97 s.", "r²SCAN single point, 3 runs (cell with vacuum): from 26 s (12 atoms, 220 k-points) to 46 s (24 atoms, 121 k-points) on 16 vCPUs (AMD EPYC), summing to 1.8 min.", "r²SCAN single point, 3 runs (4 atoms): from 30 s (3,000 k-points) to 56 s (3,300 k-points) on 4 vCPUs (AMD EPYC), summing to 2.0 min.", "Together these used 97 vCPU-minutes.", "These runs were for 3 cuts of its faces together."]}}